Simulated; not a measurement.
{"formula": "Sr3SnO", "space_group": "Pm-3m", "property": "a calculation that gave no result", "of": {"calculation": "the Boltzmann equation for a metal", "settings": {"spin-orbit": true, "functional": "PBEsol"}}, "method": {"name": "An attempt at harmonic phonons and their coupling to the electrons by linear response in PBEsol, with spin–orbit coupling, and then at the Boltzmann equation", "program": "dft"}, "caution": "The crystal's structure or ground state is in some doubt; see the notes after the results.", "structure": {"cell": {"a": 5.121}, "sites": [["Sr", "3c", 0, 0.5, 0.5], ["Sn", "1a", 0, 0, 0], ["O", "1b", 0.5, 0.5, 0.5]], "relaxed_in": "r²SCAN+rVV10", "starting_structure": "a calculated one from the Materials Project"}, "ground_state": {"method": "r²SCAN+rVV10", "program": "dft", "energy_above_hull_meV_per_atom": 0, "magnetic_order": "none"}, "notes_on_the_results": {"notes": ["No value is given. The calculation couldn't be completed. There were 2 runs, in which the phonons' mesh, the k-points and the Fermi surface's mesh stood for supercells of the following widths. At 15, 31 and 81 Å, the run couldn't be completed. At 18, 35 and 106 Å, the same happened. For the linear response, the crystal was first relaxed again in PBEsol, where its volume is 1.8% smaller. The second relaxation and the linear response have no dispersion forces. The second relaxation has no spin–orbit coupling.", "The remaining notes are on the crystal's structure and ground state.", "The ground state's bands, in r²SCAN+rVV10, touch or overlap only slightly, and that functional can close a real gap."]}, "run_times": {"this_calculation": ["PBEsol single point, 2 runs (5 atoms): 4 s (5×5×5 k-mesh) and 5 s (686 k-points) on 4 vCPUs (AMD EPYC).", "PBEsol relaxation (5 atoms, 250 k-points, 4 steps): 7 s on 4 vCPUs (AMD EPYC).", "PBEsol+SOC DFPT electron–phonon coupling with its ground state, Boltzmann resistivity and Eliashberg equations, stopped by an error, 2 runs (5 atoms): 9.3 min (6×6×6 k-mesh, 3×3×3 q-mesh) and 12 min (256 k-points, 32-point q-mesh) on 60 vCPUs (Intel Xeon).", "Together these used 21 vCPU-hours."]}}